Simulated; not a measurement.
{"formula": "Ca2PdAuAl4", "space_group": "Amm2", "property": "electric field gradients and quadrupole couplings", "method": {"name": "r²SCAN", "program": "our DFT code", "known_error": "These runs use's own PAW data, which differ from the ground state's."}, "notes": ["The gradients are for atoms at rest. Vzz is the tensor's principal value of largest size. A coupling is the size of eQVzz/h, for the isotope's tabulated quadrupole moment Q (Stone, IAEA, INDC(NDS)-0833, 2021). A site's number counts its element's sites in the structure's order.", "Spin–orbit coupling is left out, which can move the gradients at and beside Au. In our tests it moved some heavy elements' by next to nothing, and Bi's in Bi₂Se₃ by over half."], "caution": "Some of these results are doubtful; see the notes after them.", "values": {"sites": {"Ca1": {"Vzz_1e21_V_per_m2": 3.07, "asymmetry": 0.94, "isotope": "43Ca", "quadrupole_coupling_size_MHz": 3.02, "highest_NQR_line_MHz": 0.586}, "Ca2": {"Vzz_1e21_V_per_m2": 2.72, "asymmetry": 1.0, "isotope": "43Ca", "quadrupole_coupling_size_MHz": 2.68, "highest_NQR_line_MHz": 0.513}, "Pd": {"Vzz_1e21_V_per_m2": 4.41, "asymmetry": 0.44, "isotope": "105Pd", "quadrupole_coupling_size_MHz": 70.4, "highest_NQR_line_MHz": 20.4}, "Au": {"Vzz_1e21_V_per_m2": -12.5, "asymmetry": 0.52, "Vzz_axis": "along b", "isotope": "197Au", "quadrupole_coupling_size_MHz": 166, "highest_NQR_line_MHz": 86.6}, "Al1": {"Vzz_1e21_V_per_m2": 2.29, "asymmetry": 0.16, "isotope": "27Al", "quadrupole_coupling_size_MHz": 8.12, "highest_NQR_line_MHz": 2.42}, "Al2": {"Vzz_1e21_V_per_m2": 1.92, "asymmetry": 0.55, "isotope": "27Al", "quadrupole_coupling_size_MHz": 6.81, "highest_NQR_line_MHz": 1.94}}}, "structure": {"cell": {"a": 7.216, "b": 4.262, "c": 10.458}, "sites": [["Ca", "2a", 0, 0, 0], ["Ca", "2b", 0.5, 0, 0.1233], ["Pd", "2a", 0, 0, 0.2766], ["Au", "2b", 0.5, 0, 0.8429], ["Al", "4c", 0.1896, 0, 0.7152], ["Al", "4c", 0.3021, 0, 0.4048]], "relaxed_in": "r²SCAN", "starting_structure": "a calculated one from the Open Quantum Materials Database"}, "ground_state": {"method": "r²SCAN", "program": "our DFT code", "energy_above_hull_meV_per_atom": 23, "magnetic_order": "none"}, "notes_on_the_results": {"notes": ["By Löwdin's projections in our DFT code, Au's d orbitals hold 9.53 electrons, and dxy + dx²−y² − (dxz + dyz)/2 − dz² is +0.01, with z along the axis of Vzz. These counts move charge from anions to cations, so they compare only between sites with like neighbours, and to about 0.03 electron. A positive imbalance makes Vzz more positive, but uneven p orbitals, which aren't counted, often outweigh it.", "The gradient at Pd is what is left of large parts that cancel. In our repeats of gradients over 0.3 × 10²¹ V/m² that passed our other checks, our DFT code's and VASP's sizes differed by over a quarter at 3 of 36 sites of Pd.", "The gradient at Au is less sure than the known error says. Those of linear gold(I) were 11 to 38% too small, and those of square-planar gold(III) up to 1.9 mm/s off, most of all where the measured one is near zero.", "At Ca1, Ca2, Pd, Al1 and Al2, a coarser mesh of k-points may change the gradient by up to a quarter, or by 0.04 × 10²¹ V/m² where it is small.", "Where the asymmetry is near 1, Vzz's sign and axis say little."]}, "run_times": {"this_property": ["Our DFT code, r²SCAN single point with electric field gradients (8 atoms, 2,520 k-points): 3.3 min on 4 vCPUs (Intel Xeon).", "Our DFT code, r²SCAN single point with electric field gradients on a coarser k-mesh as a check (8 atoms, 1,344 k-points): 39 s on 4 vCPUs (Intel Xeon).", "Our DFT code, r²SCAN single point (8 atoms, 576 k-points): 32 s on 4 vCPUs (AMD EPYC).", "Together these used 18 vCPU-minutes."]}}